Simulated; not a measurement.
{"formula": "BaSr2VF8", "space_group": "P2/m", "property": "band gap and magnetic moments under pressure", "method": {"name": "r²SCAN+U (U = 1 eV on V), from cells of slightly less and more volume with the shape and atoms relaxed, at 0 K", "program": "dft", "known_error": "In our tests of r²SCAN on nine mostly stiff crystals without moments, the gap's dE/d ln V was on average 1.0 eV from the measured one and its dE/dP 7 meV per GPa, though a soft crystal's error per GPa can be many times that, and those tests say nothing of a magnet's slopes."}, "notes": ["The remaining notes are on the crystal's structure and ground state.", "In our tests on five chlorides and bromides, the gap in r²SCAN with a U was up to 1.5 eV too narrow. We have tested no fluoride, whose gap may be several eV too narrow.", "r²SCAN+U can choose the wrong magnetic order, or give one to a crystal that really has none."], "caution": "Some of these results are doubtful; see the notes after them.", "structure": {"cell": {"a": 4.273, "b": 7.928, "c": 5.658, "beta": 95.15}, "sites": [["Ba", "1a", 0, 0, 0], ["Sr", "2l", 0.5, 0.2683, 0.5], ["V", "1b", 0, 0.5, 0], ["F", "2m", 0.4807, 0, 0.7329], ["F", "2n", 0.4207, 0.5, 0.2256], ["F", "4o", 0.0424, 0.286, 0.7572]], "relaxed_in": "r²SCAN+U (U = 1 eV on V)", "starting_structure": "a calculated one from the Alexandria database"}, "values": {"gap_slope_with_pressure_meV_per_GPa": 4.9, "gap_slope_with_log_volume_eV": -0.34, "least_direct_gap_slope_with_log_volume_eV": -0.4, "log_moment_slope_with_log_volume": 0.04, "hydrostatic_bulk_modulus_GPa": 69.5}, "ground_state": {"method": "r²SCAN+U", "program": "dft", "energy_above_hull_meV_per_atom": 83, "band_gap_eV": 2.52, "magnetic_order": "antiferromagnetic"}, "notes_on_the_results": {"notes": ["With 2% less and more volume (steps of 0.02 in ln V), and the shape and atoms relaxed, in the same magnetic order, the pressure changes by +1.46 and −1.32 GPa, which is a bulk modulus of 69.5 GPa. Each 1% of volume changes a by 0.45%, b by 0.27% and c by 0.28%, and the angles too.", "The r²SCAN+U gap changes by +6 meV when squeezed and by −8 meV when stretched, so dE/d ln V is −0.34 eV and dE/dP is 4.9 meV per GPa.", "The least direct gap changes by +7 meV when squeezed and by −9 meV when stretched, so its dE/d ln V is −0.40 eV and its dE/dP is 5.8 meV per GPa.", "The integral of the spin density's size, which is 0.25 μB per atom, changes by −0.09% when squeezed and by +0.08% when stretched, so d ln m/d ln V is 0.04.", "A slope of under 1 eV in the volume is within the method's error, so even its sign is unsure."]}, "run_times": {"this_property": ["r²SCAN+U relaxation in a fixed cell, 7 runs (24 atoms, 120 k-points, spin-polarised): from 29 s (1 step) to 52 s (4 steps) on 16 vCPUs (AMD EPYC), summing to 4.7 min.", "r²SCAN+U single point with band energies, 3 runs (24 atoms, 120 k-points, bands at 40 k-points, spin-polarised): 28 to 32 s each on 16 vCPUs (AMD EPYC), summing to 90 s.", "Together these used 99 vCPU-minutes."]}}